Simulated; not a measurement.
{"formula": "CuGaO2", "space_group": "R-3m", "property": "the phonon spectrum, its stability, and the vibrational entropy and zero-point energy", "method": {"name": "harmonic phonons, starting from the crystal as relaxed in r²SCAN", "program": "dft", "settings": {"functional": "r2SCAN"}, "run_in": "r²SCAN", "as_run": ["Harmonic phonons with r²SCAN, by frozen waves at 8 distinct wavevectors, interpolated by phonopy from a superlattice that is at least 11 Å across. The LO–TO splitting is from Born charges and ε∞ found by perturbation theory with r²SCAN."], "by_quantity": ["standard entropy: r²SCAN, harmonic, at 298 K", "heat capacity: r²SCAN, harmonic, at constant volume, at 298 K", "highest phonon at Γ without LO–TO splitting: r²SCAN, harmonic"], "in_general": "Force constants come from frozen waves, after relaxing the crystal again if the functional is another, and the LO–TO splitting from Born charges. Anharmonicity is left out, so a structure that heat keeps stable can have imaginary modes. Soft modes depend strongly on the cell, and therefore on the functional. Nine in ten simple crystals' entropies lie within 6% of measured ones (76 tests; CRC Handbook; Robie and Hemingway, 1995). The DFT code gives the forces and Born charges. Our own scripts find the force constants and frequencies at the calculated wavevectors. phonopy interpolates between them, and the scripts sum over its modes."}, "notes": ["Harmonic phonons with r²SCAN, by frozen waves at 8 distinct wavevectors, interpolated by phonopy from a superlattice that is at least 11 Å across. The LO–TO splitting is from Born charges and ε∞ found by perturbation theory with r²SCAN.", "Dispersion: every mode's frequency in cm⁻¹ along three lines from Γ, in the reciprocal axes of the conventional cell, up to the wave that doubles the primitive cell. A point with * is interpolated. At ζ = 0 the modes have the field of a long wave along that line."], "structure": {"cell": {"a": 2.966, "c": 17.148}, "sites": [["Cu", "3a", 0, 0, 0], ["Ga", "3b", 0, 0, 0.5], ["O", "6c", 0, 0, 0.1079]], "relaxed_in": "r²SCAN", "starting_structure": "a calculated one from the Materials Project"}, "values": {"has_no_imaginary_phonon_by_r²SCAN": true, "lowest_optical_phonon_at_Γ_(negative_if_imaginary)_by_r²SCAN_in_cm⁻¹": 133, "highest_phonon_at_Γ_without_the_LO_shift_by_r²SCAN_in_cm⁻¹": 726, "lowest_phonon_among_the_waves_that_double_the_cell_(negative_if_imaginary)_by_r²SCAN_in_cm⁻¹": 53, "most_imaginary_phonon_(negative_or_0_if_there_is_none)_by_r²SCAN_in_cm⁻¹": 0, "top_of_the_phonon_spectrum_by_r²SCAN_in_cm⁻¹": 767, "mean_phonon_frequency_by_r²SCAN_in_cm⁻¹": 350, "ratio_of_the_lowest_phonon_gap's_upper_edge_to_its_lower_(1_if_there_is_no_gap)_by_r²SCAN": 1.11, "zero-point_energy_by_r²SCAN_in_meV_per_atom": 65.2, "vibrational_entropy_at_298_K_by_r²SCAN_in_J/(K·mol_of_atoms)": 20.4, "harmonic_heat_capacity_at_298_K_by_r²SCAN_in_J/(K·mol_of_atoms)": 19.2}, "notes_on_the_results": {"notes": ["Stability: no mode is imaginary at the wavevectors that were calculated, and the interpolation finds none between them, though it can miss a weak instability to a uniform strain.", "At Γ the optical modes are at 133 (×2), 349, 371 (×2), 388 (×2), 622 and 726 cm⁻¹. That is without the field of a longitudinal wave, with which the highest is 755 cm⁻¹. The whole spectrum's top is 767 cm⁻¹.", "On the zone's boundary, where a wave doubles the cell, the lowest mode at each point is 53 cm⁻¹ at q = (0, 0, 3/2), 79 cm⁻¹ at q = (0, 1/2, 1) and 93 cm⁻¹ at q = (1/2, 0, 1/2). The softest has 72% of its kinetic energy on Ga and 28% on O, and moves the atoms mostly perpendicular to c. Here q is in the reciprocal axes of the conventional cell.", "Branches, with each element's share of their kinetic energy: 10 from 0 to 548 cm⁻¹ (41% O, 30% Ga, 29% Cu); 2 from 608 to 767 cm⁻¹ (93% O). The gap between them is 60 cm⁻¹ wide, and the frequency of its upper edge is 1.11 times that of its lower edge.", "The mean frequency is 350 cm⁻¹. By element it is 166 for Cu, 239 for Ga and 498 for O. At 298 K the root-mean-square displacement along one axis, averaged over all directions, is 0.098 Å for Cu, 0.063 Å for Ga and 0.068 Å for O.", "The zero-point energy is 65.2 meV per atom, and the vibrational free energy, with it, is 36 meV per atom at 298 K, −53 at 600 K and −227 at 1000 K. At 298 K the entropy is 20.4 and the heat capacity at constant volume 19.2 J/(K·mol of atoms), which is 77% of 3R. These leave out anharmonicity and thermal expansion.", "Along (ζ, 0, 0), ζ = 0: 0 (×3), 133, 133, 349, 371 (×2), 388, 534, 622, 726; ζ = 3/8*: 95, 99, 129, 180, 249, 328, 368, 453, 479, 538, 644, 672; ζ = 3/4: 95, 98, 145, 165, 240, 281, 370, 429, 442, 513, 621, 725; ζ = 9/8*: 78, 89, 120, 140, 174, 297, 355, 411, 413, 454, 663, 748; ζ = 3/2: 79, 108, 156, 191, 226, 349, 371, 470, 503, 506, 624, 691.", "Along (ζ, ζ, 0), ζ = 0: as above; ζ = 1/6*: 95, 99, 100, 180, 263, 282, 400, 408, 465, 548, 632, 687; ζ = 1/4: 97, 97, 139, 216, 262, 314, 433, 439, 477, 541, 649, 659; ζ = 1/3*: 89, 99, 157, 211, 296, 308, 449, 453, 473, 538, 637, 668; ζ = 1/2: 79, 108, 156, 191, 226, 349, 371, 470, 503, 506, 624, 691.", "Along (0, 0, ζ), ζ = 0: 0 (×3), 133 (×2), 355, 371 (×2), 388 (×2), 726, 755; ζ = 3/8*: 17 (×2), 65, 130 (×2), 348, 370 (×2), 388 (×2), 724, 758; ζ = 3/4*: 33 (×2), 121 (×2), 129, 326, 370 (×2), 390 (×2), 720, 762; ζ = 9/8*: 47 (×2), 110 (×2), 188, 292, 369 (×2), 392 (×2), 718, 766; ζ = 3/2: 53 (×2), 105 (×2), 232, 257, 368 (×2), 392 (×2), 717, 767."]}, "run_times": {"this_calculation": ["r²SCAN single point, 19 runs: from 7 s (4 atoms, 800 k-points) to 48 s (8 atoms, 400 k-points) on 4 vCPUs, summing to 8.3 min.", "r²SCAN single point, 15 runs (16 atoms, 200 k-points): 15 to 24 s each on 16 vCPUs (AMD EPYC), summing to 4.5 min.", "r²SCAN DFPT permittivity and Born charges with their ground state (4 atoms, 432 k-points, 576-point k-mesh for the field's response in a reduced basis): 61 s on 4 vCPUs (AMD EPYC).", "phonopy, phonon spectrum and thermal properties from given force constants (4 atoms): 2 s on 4 vCPUs (Intel Xeon).", "phonopy, phonon dispersion from given force constants (4 atoms): 2 s on 4 vCPUs (Intel Xeon).", "Together these used 1.8 vCPU-hours."]}}